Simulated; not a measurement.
{"formula": "SnI2", "space_group": "C2/m", "property": "band gap", "method": {"name": "HSE06, without phonons or spin–orbit coupling, but for the values that name the coupling", "program": "dft", "known_error": "In our tests on 31 oxides and halides of Zn, Cd, Ga, In, Ge, Sn or Sb, HSE06's gap was nearly always narrower than the measured one, by 0.55 eV on average."}, "notes": ["HSE06's band edges were sought on its k-mesh, at points where the ground state's bands lie at or near their edges, and where its own levels pointed to a narrower gap. So a place that symmetry doesn't fix is usually taken from those bands, and is only rough.", "The change that spin–orbit coupling makes to the gap is from HSE06 made self-consistent with it.", "Coordinates of k are in the reciprocal axes of the conventional cell."], "structure": {"cell": {"a": 14.224, "b": 4.447, "c": 10.924, "beta": 92.15}, "sites": [["Sn", "2a", 0, 0, 0], ["Sn", "4i", 0.267, 0, 0.308], ["I", "4i", 0.0787, 0, 0.7308], ["I", "4i", 0.3528, 0, 0.9224], ["I", "4i", 0.3604, 0, 0.5609]], "relaxed_in": "r²SCAN+rVV10", "starting_structure": "a calculated one from the Materials Project"}, "values": {"band_gap_eV": 2.17, "gap_type": "indirect", "valence_top_at": "near k = (0, 0.22, 0.5)", "conduction_bottom_at": "zone-boundary point k = (1, 0, −0.5)", "least_direct_gap_eV": 2.39, "least_direct_gap_at": "near k = (0.08, 0.24, 0.43)", "band_gap_with_spin_orbit_eV": 2.01, "least_direct_gap_with_spin_orbit_eV": 2.26}, "measured": ["Measured: band gap 2.4 eV.", "Measured on SnI2 (layered 2H-PbI2 type (1T) monolayer, P-3m1): band gap 2.94 eV (monolayer, film, scanning tunnelling spectroscopy)."], "ground_state": {"method": "r²SCAN+rVV10", "program": "dft", "energy_above_hull_meV_per_atom": 0, "band_gap_eV": 1.82, "band_gap_with_spin_orbit_eV": 1.67, "magnetic_order": "none"}, "run_times": {"this_property": ["HSE06 single point with band energies, 2 runs (9 atoms): 21 s (12 k-points, bands at 3 k-points) and 34 s (30 k-points, bands at 9 k-points) on 16 vCPUs (AMD EPYC).", "HSE06+SOC single point with band energies (9 atoms, 12 k-points, bands at 3 k-points): 2.1 min on 16 vCPUs (AMD EPYC).", "Together these used 49 vCPU-minutes."]}}